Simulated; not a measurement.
{"formula": "KVTeO5", "space_group": "P2_1/c", "property": "elastic stiffness", "method": {"name": "r²SCAN, from the stresses under strains of about 1% with the atoms relaxed, at 0 K", "program": "dft", "known_error": "In our tests of r²SCAN on semiconductors and insulators without moments, the bulk modulus was typically 6% from the measured one (167 crystals), and the shear modulus 4%, mostly too high (57)."}, "notes": ["The constants are the independent ones, in Voigt's notation, with x along a and y in the plane of a and b.", "The first three moduli are a polycrystal's, as Hill's means of Reuss's and Voigt's bounds, and they give the sound speeds and the Debye temperature. The hydrostatic bulk modulus is a single crystal's, in the limit of zero pressure. The minimum conductivity is Cahill's estimate of what vibrations alone would carry in the same solid fully disordered, at high temperature, and isn't the crystal's.", "An elastically stable crystal can still have unstable vibrations.", "The values leave out spin–orbit coupling.", "The remaining notes are on the crystal's structure and ground state.", "In a chromate or an alkali metal's vanadate, the gap in r²SCAN can be too wide, as four were by 15 to 23% in our tests."], "values": {"bulk_modulus_GPa": 33.6, "shear_modulus_GPa": 21.6, "young_modulus_GPa": 53.3, "poisson_ratio": 0.24, "elastically_stable": true, "elastic_constants_GPa": {"C11": 65.6, "C12": 23.6, "C13": 35.1, "C22": 44.6, "C23": 10.7, "C33": 89.2, "C44": 20.1, "C55": 33.8, "C66": 20.9, "C15": 18.9, "C25": 5.6, "C35": 16.8, "C46": 6.3}, "density_g_per_cm3": 4.01, "hydrostatic_bulk_modulus_GPa": 29.6, "bulk_modulus_bounds_GPa": [29.6, 37.6], "shear_modulus_bounds_GPa": [19.5, 23.6], "universal_anisotropy_index": 1.3, "bulk_over_shear_modulus": 1.56, "young_moduli_along_x_y_z_GPa": [39.3, 36.0, 68.8], "linear_compressibilities_along_x_y_z_per_TPa": [7.74, 17.8, 8.17], "longitudinal_sound_speed_km_per_s": 3.94, "transverse_sound_speed_km_per_s": 2.32, "mean_sound_speed_km_per_s": 2.57, "debye_temperature_K": 307, "minimum_lattice_thermal_conductivity_W_per_m_K": 0.77}, "structure": {"cell": {"a": 6.38, "b": 11.626, "c": 6.906, "beta": 105.91}, "sites": [["K", "4e", 0.1795, 0.1894, 0.164], ["V", "4e", 0.3417, 0.6211, 0.5957], ["Te", "4e", 0.2372, 0.5556, 0.0999], ["O", "4e", 0.1175, 0.0893, 0.5089], ["O", "4e", 0.1647, 0.6986, 0.6746], ["O", "4e", 0.19, 0.5485, 0.3635], ["O", "4e", 0.4634, 0.5159, 0.7819], ["O", "4e", 0.475, 0.2049, 0.9534]], "relaxed_in": "r²SCAN", "starting_structure": "a measured one from the Crystallography Open Database"}, "ground_state": {"method": "r²SCAN", "program": "dft", "energy_above_hull_meV_per_atom": 0, "magnetic_order": "none"}, "run_times": {"this_property": ["r²SCAN relaxation in a fixed cell for the elastic constants, 9 runs (32 atoms, 40 k-points): from 33 s to 98 s (both of those: 7 steps) on 16 vCPUs (Intel Xeon), summing to 8.1 min."]}}